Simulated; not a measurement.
{"formula": "Cd5Se4S", "space_group": "P3m1", "property": "relaxed structure and formation energy", "method": {"name": "r²SCAN+rVV10", "program": "dft", "known_error": "On compounds with a large volume per atom in our tests, it missed measured formation enthalpies by 0.06 eV per atom and volumes by 1.7% on average. Its competing phases and elements may have used any of our builds. Put on one zero, their energies agreed within 0.13 meV per atom in nine of ten, but about one magnetic run in fifty ended in another state."}, "notes": ["A learned potential took the relaxation's first steps, and DFT finished it. No distortion of lower symmetry was looked for, except any that an order of spins or orbitals brings, so the crystal may be unstable against one.", "The hull is built from a list of measured and predicted phases of these elements, in the same method. Most of those were relaxed by a learned potential and then loosely by DFT, which in a few left the potential's cell as it was.", "A label such as Cd1 counts that element's sites, in the structure's order.", "The formation energy is relative to hcp Cd, trigonal Se and orthorhombic S₈.", "Our list of phases has no other structure of this formula, so none was compared."], "caution": "Some of these results are doubtful; see the notes after them.", "structure": {"cell": {"a": 4.281, "c": 34.916}, "sites": [["Cd", "1a", 0, 0, 0], ["Cd", "1a", 0, 0, 0.1952], ["Cd", "1a", 0, 0, 0.3902], ["Cd", "1a", 0, 0, 0.5934], ["Cd", "1a", 0, 0, 0.7966], ["Cd", "1b", "1/3", "2/3", 0.0934], ["Cd", "1b", "1/3", "2/3", 0.2885], ["Cd", "1b", "1/3", "2/3", 0.4918], ["Cd", "1b", "1/3", "2/3", 0.695], ["Cd", "1b", "1/3", "2/3", 0.8983], ["Se", "1a", 0, 0, 0.1193], ["Se", "1a", 0, 0, 0.3145], ["Se", "1a", 0, 0, 0.5177], ["Se", "1a", 0, 0, 0.7209], ["Se", "1a", 0, 0, 0.9241], ["Se", "1b", "1/3", "2/3", 0.4161], ["Se", "1b", "1/3", "2/3", 0.6193], ["Se", "1b", "1/3", "2/3", 0.8225], ["S", "1b", "1/3", "2/3", 0.0207], ["S", "1b", "1/3", "2/3", 0.2159]], "relaxed_in": "r²SCAN+rVV10", "before_relaxation": {"source": "a calculated one from the Alexandria database", "space_group": "P3m1", "cell": {"a": 4.344, "c": 35.467}, "sites": [["Cd", "1a", 0, 0, 0], ["Cd", "1a", 0, 0, 0.1952], ["Cd", "1a", 0, 0, 0.3903], ["Cd", "1a", 0, 0, 0.5935], ["Cd", "1a", 0, 0, 0.7967], ["Cd", "1b", "1/3", "2/3", 0.0935], ["Cd", "1b", "1/3", "2/3", 0.2887], ["Cd", "1b", "1/3", "2/3", 0.4919], ["Cd", "1b", "1/3", "2/3", 0.6951], ["Cd", "1b", "1/3", "2/3", 0.8983], ["Se", "1a", 0, 0, 0.1193], ["Se", "1a", 0, 0, 0.3147], ["Se", "1a", 0, 0, 0.5178], ["Se", "1a", 0, 0, 0.721], ["Se", "1a", 0, 0, 0.9241], ["Se", "1b", "1/3", "2/3", 0.4163], ["Se", "1b", "1/3", "2/3", 0.6194], ["Se", "1b", "1/3", "2/3", 0.8226], ["S", "1b", "1/3", "2/3", 0.0208], ["S", "1b", "1/3", "2/3", 0.2162]]}}, "values": {"formation_energy_eV_per_atom": -0.734, "energy_above_hull_meV_per_atom": 5, "cohesive_energy_eV_per_atom": 2.79, "band_gap_eV": 1.07, "gap_is_direct": true, "least_direct_gap_eV": 1.07, "density_g_per_cm3": 5.45, "volume_Å3_per_atom": 27.71, "magnetic_order": "none", "dimensions_of_bonding": 3, "is_polar": true, "nearest_neighbours_Å": {"Cd–S": 2.54, "Cd–Se": 2.63}, "neighbours": {"Cd1 and Cd2": "3 S at 2.58 Å and 1 Se at 2.65 Å [CdS₃Se tetrahedron, angles 106 to 112°]", "Cd3, Cd4, Cd5, Cd8, Cd9 and Cd10": "4 Se at 2.63 to 2.64 Å [CdSe₄ tetrahedron]", "Cd6 and Cd7": "1 S at 2.54 Å and 3 Se at 2.63 Å [CdSSe₃ tetrahedron]", "Se1, Se2, Se3, Se4, Se5, Se6, Se7 and Se8": "4 Cd at 2.63 to 2.65 Å", "S1 and S2": "4 Cd at 2.54 to 2.58 Å"}, "lowest_mixture_of_other_formulas": [{"formula": "CdSe", "space_group": "P6_3mc", "share_of_atoms": 0.8, "formation_energy_eV_per_atom": -0.726, "structure_is_from": "the Materials Project"}, {"formula": "CdS", "space_group": "P6_3mc", "share_of_atoms": 0.2, "formation_energy_eV_per_atom": -0.786, "structure_is_from": "the Materials Project"}], "energy_above_that_mixture_meV_per_atom": 5}, "notes_on_the_results": {"notes": ["Through its 1 to 4 Se and 0 to 3 S, each Cd shares corners with 12 Cd (Cd–S/Se–Cd 106 to 112°).", "The relaxed crystal is itself among the listed phases, one from Alexandria.", "No moments survive from a start with parallel spins.", "The band gap is direct, at Γ.", "At its size, the gap in r²SCAN+rVV10 is typically 20 to 40% too narrow, by our tests, and can be under half the real one."]}, "run_times": {"relaxation_and_ground_state": ["The learned potential PET-MAD, first guess at the structure, which DFT may not use (20 atoms): 12 s on 4 vCPUs (Intel Xeon).", "r²SCAN+rVV10 single point (20 atoms, 27 k-points, spin-polarised): 48 s on 4 vCPUs (AMD EPYC).", "r²SCAN+rVV10 single point (20 atoms, 144 k-points): 20 s on 16 vCPUs (AMD EPYC).", "r²SCAN+rVV10 relaxation (20 atoms, 27 k-points, 5 steps): 16 s on 16 vCPUs (AMD EPYC).", "r²SCAN+rVV10 single point with band energies (20 atoms, 27 k-points, bands at 26 k-points): 21 s on 16 vCPUs (AMD EPYC).", "r²SCAN+rVV10 single point with band energies (20 atoms, 27 k-points, bands at 6 k-points): 27 s on 4 vCPUs (AMD EPYC).", "Together these used 21 vCPU-minutes."]}}